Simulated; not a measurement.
{"material": "amorphous Ta₀.₈La₀.₂O₂.₃ on GaN", "family": "amorphous insulators on GaN and silicon carbide", "design": {"channel": "GaN", "host": "Ta", "guest": "La", "share": 0.2, "nitrogen": 0}, "what": "one periodic stack of amorphous Ta₀.₈La₀.₂O₂.₃ and GaN(0001), with two interfaces", "formula": "Ga120La6Ta24H18N120O78", "method": "Quenched from the melt with the learned potential PET-MAD, and partly relaxed in r²SCAN with the channel's inner planes held. The barriers use this stack's line-up, HSE06 edges for the channel, and dielectric-dependent PBE0 edges for the vibrating glass. The channel is two mirrored halves, whose backs are capped with hydrogen and face each other across a gap.", "check_against_measurements": {"summary": "Barriers for holes were compared with 18 photoemission values from three groups, mostly of simple oxides on GaN. A change of insulator within one group's values was 0.63 eV off, against 1.03 eV for predicting no change, but among the metal oxides alone it was hardly better than predicting no change. Barriers for electrons failed the same check (1.6 eV off, no better than no change), and oxynitrides, the interface's own dipole and the other properties are unchecked.", "properties": {"barrier for holes": {"bar": "missed, with an error in a change of 0.63 eV, where 0.5 was allowed and predicting no change gives 1.03", "least_change_taken_as_resolved": "0.65 eV"}}, "failed": {"barrier for electrons": "an error in a change of 1.63 eV, against a bar of 0.50 and 1.60 for predicting no change"}}, "known_limit": "Against 12 measured cases on GaN and SiC, ten of this method's conduction edges were within about 0.8 eV, as often high as low. MgO's was about 3 eV too low, and that of an oxide of Al and Ti 1.5 eV too high. So a change in the barrier for electrons between insulators was no better than predicting none.", "caveats": ["By our own rule, a cell is partly crystallised if its cations' strongest Bragg peak is over half a perfect crystal's. Glassy ones have 0.15 to 0.4 of it, and some lie between.", "The hybrid's gaps of these glasses can miss those of real films by about 2 eV either way. Silica's is 9.9 eV against a measured 8.9 (Afanas'ev and Stesmans, 2000), and MgO's barriers on GaN are 2.3 eV for holes and 0.1 for electrons, against a measured 1.2 and 2.8 (Supardan and colleagues, 2019)."], "against_photoemission": "This very pair wasn't compared. In the check's Ta₂O₅ on GaN, the insulator's conduction edge over the channel's valence edge is 0.78 eV above one group's measured value, and the barrier for holes is 0.44 eV above one group's measured value. This design may miss by another amount.", "quench_ps": 13.8, "partly_crystallised": false, "strongest_bragg_peak_of_the_cations": 0.24, "barriers_ev": {"electrons": 1.331, "holes": 1.204}, "r2scan_gap_at_one_k_point_ev": 2.375, "largest_force_left_ev_angstrom": 0.1, "structure_from_learned_potential": {"lattice_angstrom": [[9.567, 5.524, 0.0], [-9.567, 5.524, 0.0], [0.0, 0.0, 44.839]], "sites_fractional": [["Ga", 0.9922, 0.4908, 0.6293], ["Ga", 0.1702, 0.8338, 0.6261], ["Ga", 0.0029, 0.9993, 0.6259], ["Ga", 0.173, 0.3361, 0.624], ["Ga", 0.3336, 0.666, 0.6253], ["Ga", 0.3356, 0.1637, 0.6256], ["Ga", 0.5029, 0.4977, 0.6227], ["Ga", 0.6694, 0.8316, 0.6261], ["Ga", 0.5036, 0.9999, 0.6247], ["Ga", 0.6657, 0.3312, 0.6246], ["Ga", 0.8348, 0.6682, 0.6252], ["Ga", 0.8352, 0.1628, 0.6248], ["N", 0.1616, 0.6598, 0.6136], ["N", 0.3368, 0.9975, 0.6108], ["N", 0.1689, 0.1661, 0.6116], ["N", 0.3368, 0.5025, 0.6099], ["N", 0.5014, 0.8306, 0.6116], ["N", 0.4997, 0.3291, 0.6105], ["N", 0.6686, 0.6669, 0.6108], ["N", 0.8358, 0.9965, 0.6109], ["N", 0.6702, 0.167, 0.6108], ["N", 0.8341, 0.5002, 0.6123], ["N", 0.0037, 0.8335, 0.6114], ["N", 0.0019, 0.3329, 0.6123], ["Ga", 0.1653, 0.6652, 0.5689], ["Ga", 0.3337, 0.9995, 0.5677], ["Ga", 0.1668, 0.1662, 0.5679], ["Ga", 0.3337, 0.5007, 0.5671], ["Ga", 0.5004, 0.8328, 0.5679], ["Ga", 0.4997, 0.3321, 0.5673], ["Ga", 0.6674, 0.6675, 0.5675], ["Ga", 0.8337, 0.9993, 0.5677], ["Ga", 0.6671, 0.1666, 0.5675], ["Ga", 0.8342, 0.5004, 0.5683], ["Ga", 0.0007, 0.8336, 0.568], ["Ga", 0.0001, 0.334, 0.5683], ["N", 0.0, 0.5, 0.5535], ["N", 0.1667, 0.8333, 0.5535], ["N", 0.0, 0.0, 0.5535], ["N", 0.1667, 0.3333, 0.5535], ["N", 0.3333, 0.6667, 0.5535], ["N", 0.3333, 0.1667, 0.5535], ["N", 0.5, 0.5, 0.5535], ["N", 0.6667, 0.8333, 0.5535], ["N", 0.5, 0.0, 0.5535], ["N", 0.6667, 0.3333, 0.5535], ["N", 0.8333, 0.6667, 0.5535], ["N", 0.8333, 0.1667, 0.5535], ["Ga", 0.0, 0.5, 0.5099], ["Ga", 0.1667, 0.8333, 0.5099], ["Ga", 0.0, 0.0, 0.5099], ["Ga", 0.1667, 0.3333, 0.5099], ["Ga", 0.3333, 0.6667, 0.5099], ["Ga", 0.3333, 0.1667, 0.5099], ["Ga", 0.5, 0.5, 0.5099], ["Ga", 0.6667, 0.8333, 0.5099], ["Ga", 0.5, 0.0, 0.5099], ["Ga", 0.6667, 0.3333, 0.5099], ["Ga", 0.8333, 0.6667, 0.5099], ["Ga", 0.8333, 0.1667, 0.5099], ["N", 0.1667, 0.6667, 0.4956], ["N", 0.3333, 1.0, 0.4956], ["N", 0.1667, 0.1667, 0.4956], ["N", 0.3333, 0.5, 0.4956], ["N", 0.5, 0.8333, 0.4956], ["N", 0.5, 0.3333, 0.4956], ["N", 0.6667, 0.6667, 0.4956], ["N", 0.8333, 1.0, 0.4956], ["N", 0.6667, 0.1667, 0.4956], ["N", 0.8333, 0.5, 0.4956], ["N", 0.0, 0.8333, 0.4956], ["N", 1.0, 0.3333, 0.4956], ["Ga", 0.1667, 0.6667, 0.452], ["Ga", 0.3333, 1.0, 0.452], ["Ga", 0.1667, 0.1667, 0.452], ["Ga", 0.3333, 0.5, 0.452], ["Ga", 0.5, 0.8333, 0.452], ["Ga", 0.5, 0.3333, 0.452], ["Ga", 0.6667, 0.6667, 0.452], ["Ga", 0.8333, 1.0, 0.452], ["Ga", 0.6667, 0.1667, 0.452], ["Ga", 0.8333, 0.5, 0.452], ["Ga", 0.0, 0.8333, 0.452], ["Ga", 1.0, 0.3333, 0.452], ["N", 0.0, 0.5, 0.4377], ["N", 0.1667, 0.8333, 0.4377], ["N", 0.0, 0.0, 0.4377], ["N", 0.1667, 0.3333, 0.4377], ["N", 0.3333, 0.6667, 0.4377], ["N", 0.3333, 0.1667, 0.4377], ["N", 0.5, 0.5, 0.4377], ["N", 0.6667, 0.8333, 0.4377], ["N", 0.5, 0.0, 0.4377], ["N", 0.6667, 0.3333, 0.4377], ["N", 0.8333, 0.6667, 0.4377], ["N", 0.8333, 0.1667, 0.4377], ["Ga", 0.0, 0.5, 0.3941], ["Ga", 0.1667, 0.8333, 0.3941], ["Ga", 0.0, 0.0, 0.3941], ["Ga", 0.1667, 0.3333, 0.3941], ["Ga", 0.3333, 0.6667, 0.3941], ["Ga", 0.3333, 0.1667, 0.3941], ["Ga", 0.5, 0.5, 0.3941], ["Ga", 0.6667, 0.8333, 0.3941], ["Ga", 0.5, 0.0, 0.3941], ["Ga", 0.6667, 0.3333, 0.3941], ["Ga", 0.8333, 0.6667, 0.3941], ["Ga", 0.8333, 0.1667, 0.3941], ["N", 0.1667, 0.6667, 0.3798], ["N", 0.3333, 1.0, 0.3798], ["N", 0.1667, 0.1667, 0.3798], ["N", 0.3333, 0.5, 0.3798], ["N", 0.5, 0.8333, 0.3798], ["N", 0.5, 0.3333, 0.3798], ["N", 0.6667, 0.6667, 0.3798], ["N", 0.8333, 1.0, 0.3798], ["N", 0.6667, 0.1667, 0.3798], ["N", 0.8333, 0.5, 0.3798], ["N", 0.0, 0.8333, 0.3798], ["N", 1.0, 0.3333, 0.3798], ["H", 0.3333, 1.0, 0.357], ["H", 0.1667, 0.1667, 0.357], ["H", 0.3333, 0.5, 0.357], ["H", 0.5, 0.8333, 0.357], ["H", 0.6667, 0.6667, 0.357], ["H", 0.6667, 0.1667, 0.357], ["H", 0.8333, 0.5, 0.357], ["H", 0.0, 0.8333, 0.357], ["H", 1.0, 0.3333, 0.357], ["Ga", 0.9959, 0.5027, 0.9983], ["Ga", 0.1697, 0.8411, 0.0014], ["Ga", 0.0022, 0.0089, 0.0019], ["Ga", 0.1699, 0.338, 0.0007], ["Ga", 0.3311, 0.6679, 0.0004], ["Ga", 0.3382, 0.1714, 0.0027], ["Ga", 0.5055, 0.5106, 0.003], ["Ga", 0.6688, 0.8398, 0.9997], ["Ga", 0.5019, 0.0027, 0.9997], ["Ga", 0.6666, 0.3405, 0.9965], ["Ga", 0.8371, 0.6763, 0.0017], ["Ga", 0.8336, 0.1716, 0.9991], ["N", 0.1631, 0.6686, 0.0132], ["N", 0.3388, 0.0042, 0.0153], ["N", 0.1714, 0.1729, 0.0148], ["N", 0.3333, 0.5026, 0.0155], ["N", 0.4993, 0.8343, 0.0138], ["N", 0.5059, 0.3422, 0.0144], ["N", 0.6711, 0.6768, 0.0156], ["N", 0.8331, 0.0067, 0.015], ["N", 0.6678, 0.1748, 0.0127], ["N", 0.8307, 0.5044, 0.0134], ["N", 0.0048, 0.8428, 0.0153], ["N", 0.0017, 0.3379, 0.0131], ["Ga", 0.1658, 0.6664, 0.0574], ["Ga", 0.3345, 0.0001, 0.0584], ["Ga", 0.1673, 0.1676, 0.0584], ["Ga", 0.333, 0.5, 0.0585], ["Ga", 0.5002, 0.8333, 0.0576], ["Ga", 0.5022, 0.3348, 0.058], ["Ga", 0.6677, 0.6687, 0.0585], ["Ga", 0.8328, 0.0008, 0.0581], ["Ga", 0.667, 0.1683, 0.057], ["Ga", 0.8324, 0.4998, 0.0573], ["Ga", 0.0008, 0.8346, 0.0585], ["Ga", 0.0, 0.3339, 0.0573], ["N", 0.0, 0.5, 0.0722], ["N", 0.1667, 0.8333, 0.0722], ["N", 0.0, 0.0, 0.0722], ["N", 0.1667, 0.3333, 0.0722], ["N", 0.3333, 0.6667, 0.0722], ["N", 0.3333, 0.1667, 0.0722], ["N", 0.5, 0.5, 0.0722], ["N", 0.6667, 0.8333, 0.0722], ["N", 0.5, 0.0, 0.0722], ["N", 0.6667, 0.3333, 0.0722], ["N", 0.8333, 0.6667, 0.0722], ["N", 0.8333, 0.1667, 0.0722], ["Ga", 0.0, 0.5, 0.1158], ["Ga", 0.1667, 0.8333, 0.1158], ["Ga", 0.0, 0.0, 0.1158], ["Ga", 0.1667, 0.3333, 0.1158], ["Ga", 0.3333, 0.6667, 0.1158], ["Ga", 0.3333, 0.1667, 0.1158], ["Ga", 0.5, 0.5, 0.1158], ["Ga", 0.6667, 0.8333, 0.1158], ["Ga", 0.5, 0.0, 0.1158], ["Ga", 0.6667, 0.3333, 0.1158], ["Ga", 0.8333, 0.6667, 0.1158], ["Ga", 0.8333, 0.1667, 0.1158], ["N", 0.1667, 0.6667, 0.1301], ["N", 0.3333, 1.0, 0.1301], ["N", 0.1667, 0.1667, 0.1301], ["N", 0.3333, 0.5, 0.1301], ["N", 0.5, 0.8333, 0.1301], ["N", 0.5, 0.3333, 0.1301], ["N", 0.6667, 0.6667, 0.1301], ["N", 0.8333, 1.0, 0.1301], ["N", 0.6667, 0.1667, 0.1301], ["N", 0.8333, 0.5, 0.1301], ["N", 0.0, 0.8333, 0.1301], ["N", 1.0, 0.3333, 0.1301], ["Ga", 0.1667, 0.6667, 0.1738], ["Ga", 0.3333, 1.0, 0.1738], ["Ga", 0.1667, 0.1667, 0.1738], ["Ga", 0.3333, 0.5, 0.1738], ["Ga", 0.5, 0.8333, 0.1738], ["Ga", 0.5, 0.3333, 0.1738], ["Ga", 0.6667, 0.6667, 0.1738], ["Ga", 0.8333, 1.0, 0.1738], ["Ga", 0.6667, 0.1667, 0.1738], ["Ga", 0.8333, 0.5, 0.1738], ["Ga", 0.0, 0.8333, 0.1738], ["Ga", 1.0, 0.3333, 0.1738], ["N", 0.0, 0.5, 0.188], ["N", 0.1667, 0.8333, 0.188], ["N", 0.0, 0.0, 0.188], ["N", 0.1667, 0.3333, 0.188], ["N", 0.3333, 0.6667, 0.188], ["N", 0.3333, 0.1667, 0.188], ["N", 0.5, 0.5, 0.188], ["N", 0.6667, 0.8333, 0.188], ["N", 0.5, 0.0, 0.188], ["N", 0.6667, 0.3333, 0.188], ["N", 0.8333, 0.6667, 0.188], ["N", 0.8333, 0.1667, 0.188], ["Ga", 0.0, 0.5, 0.2317], ["Ga", 0.1667, 0.8333, 0.2317], ["Ga", 0.0, 0.0, 0.2317], ["Ga", 0.1667, 0.3333, 0.2317], ["Ga", 0.3333, 0.6667, 0.2317], ["Ga", 0.3333, 0.1667, 0.2317], ["Ga", 0.5, 0.5, 0.2317], ["Ga", 0.6667, 0.8333, 0.2317], ["Ga", 0.5, 0.0, 0.2317], ["Ga", 0.6667, 0.3333, 0.2317], ["Ga", 0.8333, 0.6667, 0.2317], ["Ga", 0.8333, 0.1667, 0.2317], ["N", 0.1667, 0.6667, 0.246], ["N", 0.3333, 1.0, 0.246], ["N", 0.1667, 0.1667, 0.246], ["N", 0.3333, 0.5, 0.246], ["N", 0.5, 0.8333, 0.246], ["N", 0.5, 0.3333, 0.246], ["N", 0.6667, 0.6667, 0.246], ["N", 0.8333, 1.0, 0.246], ["N", 0.6667, 0.1667, 0.246], ["N", 0.8333, 0.5, 0.246], ["N", 0.0, 0.8333, 0.246], ["N", 1.0, 0.3333, 0.246], ["H", 0.3333, 1.0, 0.2687], ["H", 0.1667, 0.1667, 0.2687], ["H", 0.3333, 0.5, 0.2687], ["H", 0.5, 0.8333, 0.2687], ["H", 0.6667, 0.6667, 0.2687], ["H", 0.6667, 0.1667, 0.2687], ["H", 0.8333, 0.5, 0.2687], ["H", 0.0, 0.8333, 0.2687], ["H", 1.0, 0.3333, 0.2687], ["O", 0.526, 0.9982, 0.777], ["O", 0.3131, 0.6283, 0.9603], ["Ta", 0.1772, 0.8822, 0.9208], ["Ta", 0.3574, 0.5075, 0.9399], ["Ta", 0.7777, 0.3661, 0.6986], ["La", 0.3623, 0.1062, 0.8542], ["O", 0.846, 0.7231, 0.9624], ["Ta", 0.4637, 0.4584, 0.815], ["O", 0.6239, 0.5828, 0.8382], ["O", 0.0768, 0.252, 0.8171], ["O", 0.6429, 0.3828, 0.7259], ["Ta", 0.369, 0.5174, 0.6852], ["O", 0.0632, 0.8352, 0.8051], ["O", 0.3856, 0.5957, 0.9024], ["O", 0.3399, 0.0807, 0.908], ["O", 0.1845, 0.8416, 0.6669], ["O", 0.1824, 0.6098, 0.8748], ["O", 0.5087, 0.7515, 0.7741], ["O", 0.2667, 0.4335, 0.7215], ["O", 0.8455, 0.0257, 0.9141], ["Ta", 0.4212, 0.5875, 0.751], ["O", 0.5531, 0.0972, 0.831], ["O", 0.0116, 0.2254, 0.7505], ["O", 0.3402, 0.9625, 0.7212], ["O", 0.834, 0.979, 0.7131], ["O", 0.8322, 0.6943, 0.6659], ["O", 0.3079, 0.7949, 0.795], ["O", 0.8583, 0.2447, 0.7911], ["O", 0.9487, 0.9664, 0.8465], ["O", 0.4932, 0.488, 0.6634], ["La", 0.1178, 0.666, 0.7027], ["O", 0.6783, 0.1749, 0.9132], ["O", 0.6926, 0.8495, 0.668], ["La", 0.1149, 0.3598, 0.8653], ["O", 0.0494, 0.6888, 0.9133], ["O", 0.873, 0.5875, 0.7786], ["La", 0.7607, 0.0169, 0.7628], ["O", 0.7616, 0.372, 0.8331], ["O", 0.2057, 0.3611, 0.6648], ["O", 0.9304, 0.9797, 0.7808], ["O", 0.4005, 0.3661, 0.9205], ["O", 0.9559, 0.4611, 0.6718], ["O", 0.5756, 0.8845, 0.8982], ["Ta", 0.3846, 0.8632, 0.7512], ["O", 0.1863, 0.8751, 0.9613], ["Ta", 0.6777, 0.0005, 0.6891], ["O", 0.1812, 0.341, 0.9574], ["O", 0.0256, 0.9192, 0.917], ["O", 0.6985, 0.8769, 0.9583], ["O", 0.8336, 0.4555, 0.8919], ["O", 0.1411, 0.8636, 0.8702], ["O", 0.0873, 0.5097, 0.7788], ["O", 0.8312, 0.1798, 0.9569], ["O", 0.9399, 0.4733, 0.9588], ["O", 0.7807, 0.7108, 0.7287], ["Ta", 0.0712, 0.6763, 0.7901], ["O", 0.3065, 0.4397, 0.7818], ["O", 0.8395, 0.1424, 0.6653], ["Ta", 0.089, 0.3419, 0.7822], ["O", 0.0515, 0.612, 0.8303], ["O", 0.3248, 0.835, 0.9111], ["Ta", 0.6592, 0.009, 0.9312], ["O", 0.5703, 0.5293, 0.7713], ["Ta", 0.0327, 0.6737, 0.8705], ["Ta", 0.7382, 0.5495, 0.7486], ["O", 0.8684, 0.2117, 0.858], ["La", 0.7268, 0.8266, 0.8614], ["Ta", 0.0452, 0.9932, 0.8118], ["O", 0.487, 0.7531, 0.8433], ["O", 0.7319, 0.7336, 0.9063], ["Ta", 0.7583, 0.1916, 0.8268], ["O", 0.5422, 0.9974, 0.6647], ["O", 0.01, 0.9947, 0.6677], ["Ta", 0.6944, 0.4568, 0.8578], ["O", 0.3354, 0.4357, 0.8422], ["O", 0.3745, 0.1837, 0.9629], ["O", 0.8925, 0.5359, 0.7223], ["O", 0.6935, 0.9848, 0.8185], ["O", 0.561, 0.3255, 0.8845], ["O", 0.3686, 0.8856, 0.8523], ["O", 0.1635, 0.7652, 0.7528], ["Ta", 0.4809, 0.8958, 0.8184], ["O", 0.762, 0.2, 0.713], ["Ta", 0.0151, 0.1868, 0.9319], ["Ta", 0.8714, 0.835, 0.6935], ["O", 0.6676, 0.3291, 0.6655], ["Ta", 0.8319, 0.3599, 0.9274], ["Ta", 0.8464, 0.8486, 0.9354], ["O", 0.5621, 0.9232, 0.7241], ["Ta", 0.3749, 0.7505, 0.8821], ["O", 0.8518, 0.6489, 0.8605], ["O", 0.6557, 0.3389, 0.9522], ["O", 0.1919, 0.1277, 0.7172], ["O", 0.9834, 0.3312, 0.9139], ["O", 0.1295, 0.2122, 0.9008], ["O", 0.3311, 0.65, 0.6676], ["La", 0.0481, 0.2078, 0.7005], ["O", 0.9957, 0.0465, 0.9616], ["O", 0.5281, 0.9929, 0.9591], ["O", 0.3313, 0.1342, 0.6656], ["O", 0.0369, 0.849, 0.7091], ["Ta", 0.4702, 0.2513, 0.9279], ["O", 0.3214, 0.6792, 0.7338], ["O", 0.5104, 0.3283, 0.826], ["Ta", 0.2279, 0.0093, 0.6959], ["O", 0.512, 0.5503, 0.9627], ["O", 0.5199, 0.6173, 0.7154], ["O", 0.2339, 0.1246, 0.8169]]}, "structure_after_r2scan": {"lattice_angstrom": [[9.567, 5.524, 0.0], [-9.567, 5.524, 0.0], [0.0, 0.0, 44.839]], "sites_fractional": [["Ga", 0.9916, 0.4907, 0.6294], ["Ga", 0.1693, 0.834, 0.6259], ["Ga", 0.0028, 0.9998, 0.6257], ["Ga", 0.1735, 0.3377, 0.6248], ["Ga", 0.3332, 0.6663, 0.6258], ["Ga", 0.3346, 0.1642, 0.6255], ["Ga", 0.5024, 0.4985, 0.6237], ["Ga", 0.6689, 0.8317, 0.6256], ["Ga", 0.503, 1.0, 0.6245], ["Ga", 0.6655, 0.3315, 0.6249], ["Ga", 0.8344, 0.6684, 0.6248], ["Ga", 0.8348, 0.163, 0.6247], ["N", 0.1614, 0.6601, 0.6136], ["N", 0.3363, 0.9982, 0.6109], ["N", 0.1685, 0.1676, 0.6117], ["N", 0.337, 0.5034, 0.6103], ["N", 0.5008, 0.8306, 0.6116], ["N", 0.4996, 0.3304, 0.6109], ["N", 0.6676, 0.6665, 0.6107], ["N", 0.8355, 0.9968, 0.6107], ["N", 0.6699, 0.1674, 0.6108], ["N", 0.8338, 0.5, 0.6122], ["N", 0.0034, 0.8342, 0.6111], ["N", 0.002, 0.3333, 0.6124], ["Ga", 0.1652, 0.6652, 0.569], ["Ga", 0.3337, 0.9997, 0.5677], ["Ga", 0.1667, 0.1667, 0.568], ["Ga", 0.3338, 0.5008, 0.5674], ["Ga", 0.5002, 0.8326, 0.568], ["Ga", 0.4998, 0.3326, 0.5676], ["Ga", 0.667, 0.6672, 0.5675], ["Ga", 0.8338, 0.9994, 0.5677], ["Ga", 0.6671, 0.1668, 0.5676], ["Ga", 0.8341, 0.5002, 0.5683], ["Ga", 0.0007, 0.8338, 0.5679], ["Ga", 0.0004, 0.3341, 0.5684], ["N", 0.0, 0.5, 0.5535], ["N", 0.1667, 0.8333, 0.5535], ["N", 0.0, 0.0, 0.5535], ["N", 0.1667, 0.3333, 0.5535], ["N", 0.3333, 0.6667, 0.5535], ["N", 0.3333, 0.1667, 0.5535], ["N", 0.5, 0.5, 0.5535], ["N", 0.6667, 0.8333, 0.5535], ["N", 0.5, 0.0, 0.5535], ["N", 0.6667, 0.3333, 0.5535], ["N", 0.8333, 0.6667, 0.5535], ["N", 0.8333, 0.1667, 0.5535], ["Ga", 0.0, 0.5, 0.5099], ["Ga", 0.1667, 0.8333, 0.5099], ["Ga", 0.0, 0.0, 0.5099], ["Ga", 0.1667, 0.3333, 0.5099], ["Ga", 0.3333, 0.6667, 0.5099], ["Ga", 0.3333, 0.1667, 0.5099], ["Ga", 0.5, 0.5, 0.5099], ["Ga", 0.6667, 0.8333, 0.5099], ["Ga", 0.5, 0.0, 0.5099], ["Ga", 0.6667, 0.3333, 0.5099], ["Ga", 0.8333, 0.6667, 0.5099], ["Ga", 0.8333, 0.1667, 0.5099], ["N", 0.1667, 0.6667, 0.4956], ["N", 0.3333, 1.0, 0.4956], ["N", 0.1667, 0.1667, 0.4956], ["N", 0.3333, 0.5, 0.4956], ["N", 0.5, 0.8333, 0.4956], ["N", 0.5, 0.3333, 0.4956], ["N", 0.6667, 0.6667, 0.4956], ["N", 0.8333, 1.0, 0.4956], ["N", 0.6667, 0.1667, 0.4956], ["N", 0.8333, 0.5, 0.4956], ["N", 0.0, 0.8333, 0.4956], ["N", 1.0, 0.3333, 0.4956], ["Ga", 0.1667, 0.6667, 0.452], ["Ga", 0.3333, 1.0, 0.452], ["Ga", 0.1667, 0.1667, 0.452], ["Ga", 0.3333, 0.5, 0.452], ["Ga", 0.5, 0.8333, 0.452], ["Ga", 0.5, 0.3333, 0.452], ["Ga", 0.6667, 0.6667, 0.452], ["Ga", 0.8333, 1.0, 0.452], ["Ga", 0.6667, 0.1667, 0.452], ["Ga", 0.8333, 0.5, 0.452], ["Ga", 0.0, 0.8333, 0.452], ["Ga", 1.0, 0.3333, 0.452], ["N", 0.0, 0.5, 0.4377], ["N", 0.1667, 0.8333, 0.4377], ["N", 0.0, 0.0, 0.4377], ["N", 0.1667, 0.3333, 0.4377], ["N", 0.3333, 0.6667, 0.4377], ["N", 0.3333, 0.1667, 0.4377], ["N", 0.5, 0.5, 0.4377], ["N", 0.6667, 0.8333, 0.4377], ["N", 0.5, 0.0, 0.4377], ["N", 0.6667, 0.3333, 0.4377], ["N", 0.8333, 0.6667, 0.4377], ["N", 0.8333, 0.1667, 0.4377], ["Ga", 0.0, 0.5, 0.3941], ["Ga", 0.1667, 0.8333, 0.3941], ["Ga", 0.0, 0.0, 0.3941], ["Ga", 0.1667, 0.3333, 0.3941], ["Ga", 0.3333, 0.6667, 0.3941], ["Ga", 0.3333, 0.1667, 0.3941], ["Ga", 0.5, 0.5, 0.3941], ["Ga", 0.6667, 0.8333, 0.3941], ["Ga", 0.5, 0.0, 0.3941], ["Ga", 0.6667, 0.3333, 0.3941], ["Ga", 0.8333, 0.6667, 0.3941], ["Ga", 0.8333, 0.1667, 0.3941], ["N", 0.1667, 0.6667, 0.3798], ["N", 0.3333, 1.0, 0.3798], ["N", 0.1667, 0.1667, 0.3798], ["N", 0.3333, 0.5, 0.3798], ["N", 0.5, 0.8333, 0.3798], ["N", 0.5, 0.3333, 0.3798], ["N", 0.6667, 0.6667, 0.3798], ["N", 0.8333, 1.0, 0.3798], ["N", 0.6667, 0.1667, 0.3798], ["N", 0.8333, 0.5, 0.3798], ["N", 0.0, 0.8333, 0.3798], ["N", 1.0, 0.3333, 0.3798], ["H", 0.3333, 1.0, 0.357], ["H", 0.1667, 0.1667, 0.357], ["H", 0.3333, 0.5, 0.357], ["H", 0.5, 0.8333, 0.357], ["H", 0.6667, 0.6667, 0.357], ["H", 0.6667, 0.1667, 0.357], ["H", 0.8333, 0.5, 0.357], ["H", 0.0, 0.8333, 0.357], ["H", 1.0, 0.3333, 0.357], ["Ga", 0.993, 0.498, 0.9985], ["Ga", 0.167, 0.8375, 0.0007], ["Ga", 0.9983, 0.0029, 0.0024], ["Ga", 0.1663, 0.3327, 0.0014], ["Ga", 0.3284, 0.6634, 1.0], ["Ga", 0.3355, 0.1668, 0.002], ["Ga", 0.5021, 0.5056, 0.0024], ["Ga", 0.666, 0.8356, 0.9996], ["Ga", 0.4991, 0.9988, 0.9993], ["Ga", 0.6632, 0.3346, 0.9961], ["Ga", 0.8332, 0.671, 0.0009], ["Ga", 0.8304, 0.1669, 0.9993], ["N", 0.1611, 0.6653, 0.013], ["N", 0.3361, 0.0, 0.0152], ["N", 0.1688, 0.1678, 0.015], ["N", 0.331, 0.4986, 0.0155], ["N", 0.4966, 0.8303, 0.0137], ["N", 0.5031, 0.3378, 0.0141], ["N", 0.6677, 0.6722, 0.0151], ["N", 0.8297, 0.0021, 0.0152], ["N", 0.6648, 0.1701, 0.013], ["N", 0.8276, 0.5002, 0.0133], ["N", 0.001, 0.8369, 0.0151], ["N", 0.999, 0.3338, 0.0136], ["Ga", 0.1655, 0.666, 0.0572], ["Ga", 0.3342, 0.9997, 0.0582], ["Ga", 0.1673, 0.1671, 0.0584], ["Ga", 0.333, 0.4998, 0.0584], ["Ga", 0.4998, 0.8329, 0.0574], ["Ga", 0.5018, 0.3343, 0.0577], ["Ga", 0.6672, 0.6682, 0.0582], ["Ga", 0.8322, 0.0003, 0.0581], ["Ga", 0.6663, 0.1677, 0.0569], ["Ga", 0.8318, 0.4993, 0.0571], ["Ga", 0.0002, 0.8337, 0.0582], ["Ga", 0.9995, 0.3333, 0.0575], ["N", 0.0, 0.5, 0.0722], ["N", 0.1667, 0.8333, 0.0722], ["N", 0.0, 0.0, 0.0722], ["N", 0.1667, 0.3333, 0.0722], ["N", 0.3333, 0.6667, 0.0722], ["N", 0.3333, 0.1667, 0.0722], ["N", 0.5, 0.5, 0.0722], ["N", 0.6667, 0.8333, 0.0722], ["N", 0.5, 0.0, 0.0722], ["N", 0.6667, 0.3333, 0.0722], ["N", 0.8333, 0.6667, 0.0722], ["N", 0.8333, 0.1667, 0.0722], ["Ga", 0.0, 0.5, 0.1158], ["Ga", 0.1667, 0.8333, 0.1158], ["Ga", 0.0, 0.0, 0.1158], ["Ga", 0.1667, 0.3333, 0.1158], ["Ga", 0.3333, 0.6667, 0.1158], ["Ga", 0.3333, 0.1667, 0.1158], ["Ga", 0.5, 0.5, 0.1158], ["Ga", 0.6667, 0.8333, 0.1158], ["Ga", 0.5, 0.0, 0.1158], ["Ga", 0.6667, 0.3333, 0.1158], ["Ga", 0.8333, 0.6667, 0.1158], ["Ga", 0.8333, 0.1667, 0.1158], ["N", 0.1667, 0.6667, 0.1301], ["N", 0.3333, 1.0, 0.1301], ["N", 0.1667, 0.1667, 0.1301], ["N", 0.3333, 0.5, 0.1301], ["N", 0.5, 0.8333, 0.1301], ["N", 0.5, 0.3333, 0.1301], ["N", 0.6667, 0.6667, 0.1301], ["N", 0.8333, 1.0, 0.1301], ["N", 0.6667, 0.1667, 0.1301], ["N", 0.8333, 0.5, 0.1301], ["N", 0.0, 0.8333, 0.1301], ["N", 1.0, 0.3333, 0.1301], ["Ga", 0.1667, 0.6667, 0.1738], ["Ga", 0.3333, 1.0, 0.1738], ["Ga", 0.1667, 0.1667, 0.1738], ["Ga", 0.3333, 0.5, 0.1738], ["Ga", 0.5, 0.8333, 0.1738], ["Ga", 0.5, 0.3333, 0.1738], ["Ga", 0.6667, 0.6667, 0.1738], ["Ga", 0.8333, 1.0, 0.1738], ["Ga", 0.6667, 0.1667, 0.1738], ["Ga", 0.8333, 0.5, 0.1738], ["Ga", 0.0, 0.8333, 0.1738], ["Ga", 1.0, 0.3333, 0.1738], ["N", 0.0, 0.5, 0.188], ["N", 0.1667, 0.8333, 0.188], ["N", 0.0, 0.0, 0.188], ["N", 0.1667, 0.3333, 0.188], ["N", 0.3333, 0.6667, 0.188], ["N", 0.3333, 0.1667, 0.188], ["N", 0.5, 0.5, 0.188], ["N", 0.6667, 0.8333, 0.188], ["N", 0.5, 0.0, 0.188], ["N", 0.6667, 0.3333, 0.188], ["N", 0.8333, 0.6667, 0.188], ["N", 0.8333, 0.1667, 0.188], ["Ga", 0.0, 0.5, 0.2317], ["Ga", 0.1667, 0.8333, 0.2317], ["Ga", 0.0, 0.0, 0.2317], ["Ga", 0.1667, 0.3333, 0.2317], ["Ga", 0.3333, 0.6667, 0.2317], ["Ga", 0.3333, 0.1667, 0.2317], ["Ga", 0.5, 0.5, 0.2317], ["Ga", 0.6667, 0.8333, 0.2317], ["Ga", 0.5, 0.0, 0.2317], ["Ga", 0.6667, 0.3333, 0.2317], ["Ga", 0.8333, 0.6667, 0.2317], ["Ga", 0.8333, 0.1667, 0.2317], ["N", 0.1667, 0.6667, 0.246], ["N", 0.3333, 1.0, 0.246], ["N", 0.1667, 0.1667, 0.246], ["N", 0.3333, 0.5, 0.246], ["N", 0.5, 0.8333, 0.246], ["N", 0.5, 0.3333, 0.246], ["N", 0.6667, 0.6667, 0.246], ["N", 0.8333, 1.0, 0.246], ["N", 0.6667, 0.1667, 0.246], ["N", 0.8333, 0.5, 0.246], ["N", 0.0, 0.8333, 0.246], ["N", 1.0, 0.3333, 0.246], ["H", 0.3333, 1.0, 0.2687], ["H", 0.1667, 0.1667, 0.2687], ["H", 0.3333, 0.5, 0.2687], ["H", 0.5, 0.8333, 0.2687], ["H", 0.6667, 0.6667, 0.2687], ["H", 0.6667, 0.1667, 0.2687], ["H", 0.8333, 0.5, 0.2687], ["H", 0.0, 0.8333, 0.2687], ["H", 1.0, 0.3333, 0.2687], ["O", 0.5246, 0.9901, 0.7765], ["O", 0.3086, 0.6163, 0.9604], ["Ta", 0.168, 0.8733, 0.9201], ["Ta", 0.3441, 0.4891, 0.9399], ["Ta", 0.775, 0.3623, 0.699], ["La", 0.3174, 0.0378, 0.849], ["O", 0.8344, 0.709, 0.9613], ["Ta", 0.3988, 0.3828, 0.8171], ["O", 0.5885, 0.5313, 0.8322], ["O", 0.0648, 0.2337, 0.8149], ["O", 0.6445, 0.3769, 0.7264], ["Ta", 0.3742, 0.5271, 0.6867], ["O", 0.1108, 0.8938, 0.8036], ["O", 0.3571, 0.5682, 0.9017], ["O", 0.3389, 0.0727, 0.9045], ["O", 0.1804, 0.8438, 0.6666], ["O", 0.1594, 0.5897, 0.8739], ["O", 0.4964, 0.7342, 0.7808], ["O", 0.276, 0.4344, 0.7228], ["O", 0.8368, 0.0146, 0.915], ["Ta", 0.4228, 0.5808, 0.7537], ["O", 0.5373, 0.0561, 0.8333], ["O", 0.0046, 0.2581, 0.7481], ["O", 0.3389, 0.9695, 0.7197], ["O", 0.8317, 0.9791, 0.7127], ["O", 0.8326, 0.6961, 0.6651], ["O", 0.3013, 0.7992, 0.7933], ["O", 0.8515, 0.2411, 0.7932], ["O", 0.9557, 0.9669, 0.8411], ["O", 0.4962, 0.496, 0.6645], ["La", 0.1158, 0.6674, 0.7023], ["O", 0.6819, 0.1633, 0.9124], ["O", 0.6924, 0.8503, 0.6674], ["La", 0.0898, 0.3438, 0.8682], ["O", 0.0367, 0.6823, 0.9157], ["O", 0.8798, 0.6221, 0.7781], ["La", 0.7546, 0.0271, 0.7607], ["O", 0.7419, 0.34, 0.8349], ["O", 0.206, 0.3678, 0.6655], ["O", 0.9334, 0.988, 0.7766], ["O", 0.3811, 0.3457, 0.9199], ["O", 0.9557, 0.4623, 0.6718], ["O", 0.5557, 0.8657, 0.8994], ["Ta", 0.3781, 0.8664, 0.7496], ["O", 0.1834, 0.8714, 0.9608], ["Ta", 0.6755, 0.0001, 0.6885], ["O", 0.1737, 0.3263, 0.9586], ["O", 0.0193, 0.9158, 0.9172], ["O", 0.6901, 0.8633, 0.9581], ["O", 0.8688, 0.4495, 0.892], ["O", 0.122, 0.8421, 0.8723], ["O", 0.0795, 0.5226, 0.7828], ["O", 0.8277, 0.1695, 0.9577], ["O", 0.9373, 0.4631, 0.9593], ["O", 0.7707, 0.7033, 0.726], ["Ta", 0.077, 0.7094, 0.7906], ["O", 0.2878, 0.4299, 0.7834], ["O", 0.838, 0.1437, 0.6652], ["Ta", 0.0669, 0.3498, 0.7831], ["O", 0.0396, 0.639, 0.8298], ["O", 0.3085, 0.8166, 0.9095], ["Ta", 0.6509, 0.9946, 0.9307], ["O", 0.5608, 0.5189, 0.7664], ["Ta", 0.01, 0.6431, 0.873], ["Ta", 0.739, 0.5513, 0.7478], ["O", 0.8514, 0.1792, 0.8588], ["La", 0.7282, 0.7858, 0.8546], ["Ta", 0.0559, 0.0397, 0.8073], ["O", 0.4929, 0.7376, 0.8448], ["O", 0.7271, 0.7305, 0.9034], ["Ta", 0.7416, 0.1645, 0.8283], ["O", 0.5393, 0.9965, 0.6644], ["O", 0.0123, 0.9977, 0.6676], ["Ta", 0.664, 0.4285, 0.8561], ["O", 0.3101, 0.414, 0.8457], ["O", 0.3704, 0.1713, 0.9624], ["O", 0.8922, 0.5329, 0.7229], ["O", 0.6916, 0.9669, 0.8154], ["O", 0.5951, 0.352, 0.8933], ["O", 0.3431, 0.8364, 0.8489], ["O", 0.1591, 0.7718, 0.7509], ["Ta", 0.4766, 0.8624, 0.8162], ["O", 0.7562, 0.1932, 0.7133], ["Ta", 0.008, 0.1702, 0.9329], ["Ta", 0.868, 0.8353, 0.6928], ["O", 0.6672, 0.3288, 0.6657], ["Ta", 0.8276, 0.3484, 0.9283], ["Ta", 0.8364, 0.8359, 0.9342], ["O", 0.5583, 0.9212, 0.7235], ["Ta", 0.3654, 0.7324, 0.8822], ["O", 0.8233, 0.619, 0.8604], ["O", 0.6521, 0.3243, 0.9527], ["O", 0.1856, 0.1261, 0.7183], ["O", 0.9834, 0.319, 0.9164], ["O", 0.1179, 0.1965, 0.9006], ["O", 0.3297, 0.6541, 0.6682], ["La", 0.0499, 0.2117, 0.7002], ["O", 0.9874, 0.0304, 0.9624], ["O", 0.5227, 0.9853, 0.9589], ["O", 0.326, 0.139, 0.6656], ["O", 0.0316, 0.849, 0.7091], ["Ta", 0.4614, 0.2396, 0.9266], ["O", 0.3211, 0.6816, 0.7369], ["O", 0.4799, 0.2837, 0.8386], ["Ta", 0.2209, 0.0113, 0.6953], ["O", 0.5023, 0.5319, 0.9616], ["O", 0.5163, 0.6366, 0.7164], ["O", 0.2637, 0.1784, 0.8102]]}, "definitions": "The barrier for holes is the channel's valence edge less the insulator's, and that for electrons is the insulator's conduction edge less the channel's. By our own rule, the glass's valence edge passes over one filled level for every 20 anions, which in oxides usually puts it 0.2 to 0.7 eV under the highest, and with nitrogen can put it further. Its conduction edge passes over up to as many empty levels that are spread over fewer than ten atoms.", "run_times": ["r²SCAN and HSE06 on the channel's crystal (4 atoms): 11 s on 16 vCPUs (Intel Xeon).", "melt, quench and vibrations of the glass with PET-MAD, 6 runs (99 atoms): 1,501 to 2,446 s each on 4 vCPUs (AMD EPYC).", "r²SCAN relaxation of the glass in the DFT code, 6 runs (99 atoms): 170 to 598 s each on 16 vCPUs (AMD EPYC, Intel Xeon).", "levels of the glass in the DFT code, once with HSE06 and twice with dielectric-dependent PBE0, 6 runs (99 atoms): 294 to 474 s each on 16 vCPUs (AMD EPYC, Intel Xeon).", "melt and quench of the insulator on the channel with PET-MAD, 10 runs (276 atoms): 881 to 4,053 s each on 16 vCPUs (AMD EPYC, Intel Xeon).", "r²SCAN relaxation of the stack in the DFT code, 10 runs (366 atoms): 393 to 1,112 s each on 16 vCPUs (AMD EPYC, Intel Xeon)."]}